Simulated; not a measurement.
{"fragment": "CH3CH2CHC", "formula": "C4H6", "face": "C49-TiSi₂(021)", "about": "Part of a network of reactions for the thermal atomic layer deposition of TiSi2 on itself. The slab was cut from the crystal at rev-vdW-DF2's lattice (a = 3.537, b = 13.585, c = 3.572 Å), and is 8.6 Å thick, with its lowest 56% of atoms held and Si outermost. In rev-vdW-DF2 it had the lowest surface energy, by only 0.1%, of 34 endings of 9 low-index faces that aren't polar, each in its smallest cell, at chemical potentials midway between those of the film's equilibria with its two neighbouring solids. In rev-vdW-DF2's tests of this slab with Cl, CO and an adatom, a finer k-mesh than the energies' moved an energy of adsorption by up to 0.010 eV (0.7%), a wider cell (where the site was the same) by 0.01 eV (0.8%), and more held layers by 0.04 eV (3.3%), where the percentages are of those energies' mean size. By rev-vdW-DF2's static energies this ending would take up more Si even at the film's Si-poor limit, so a lone fragment here binds to a face that would probably be partly covered. The solid TiSi2 of a cycle's reactions is the usual form, against which this one's static energy is -0.015 eV an atom in rev-vdW-DF2. The film is taken to be this form of the crystal, though it may grow in another, or be amorphous.", "method": "Plane-wave PAW DFT. rev-vdW-DF2 made the structures and vibrations, from starts that learned potentials proposed, and r²SCAN+rVV10, optB88-vdW and RPBE are single points on those structures. optB88-vdW is close kin to rev-vdW-DF2, so their agreement shows little, and RPBE has no dispersion, so it binds large fragments too weakly. A star marks what is adsorbed. Each fragment is alone in its cell on a clean face, where a film that grows is crowded and rough. Energies are electronic, with no zero-point energy unless they say so. The slab is Ti30Si60, with its lowest 50 atoms held, in a cell of 1.36 nm² by 27.5 Å, with a dipole correction. Its k-mesh is 2×2 shifted for structures and 3×3 for energies, which are extrapolated from a Gaussian smearing of 0.2 eV. Each energy had a search for lower electronic states. rev-vdW-DF2's also tested for a magnet, and the other methods have spin only where it found one. Free molecules and solids were relaxed in rev-vdW-DF2 too, in cells and meshes of their own, and each method has one cutoff for them and the slab. Atoms count as bonded within 1.22 times the sum of their covalent radii plus 0.1 Å, and hollows of different stacking aren't told apart. Wavenumbers are with the slab held still, so by the reduced mass the stretch of a bond to one of its atoms is too low, by up to about half where that atom is much the lighter.", "search": "The learned potential PET-MAD relaxed 112 starts, which were made by docking it at random sites. It then tried 64 changes to the lowest. Another learned potential relaxed 144 more starts. DFT relaxed 5 of the proposed structures.", "known_errors": ["Against 9 binding energies of H, O and small molecules on Ru, Rh and Ir, derived from measurements, the mean absolute error was 0.33 eV (29% of the mean size) in rev-vdW-DF2, 0.49 (43%) in r²SCAN+rVV10, 0.33 (29%) in optB88-vdW and 0.29 (25%) in RPBE. In rev-vdW-DF2, all of them were too strong. RPBE's error is mostly that of NH₃ and two alkanes, which it binds too weakly or not at all. In rev-vdW-DF2, 7 differences between them of over 0.2 eV (0.61 on average) were 25% off, and 100% had the right sign. So rev-vdW-DF2 missed our pass mark (0.2 eV and 25%, with differences under 50% off and 85% right in sign). Trends between faces are barely tested. No measured case had a halogen, a precursor or a large ligand, or was on Mo or a compound.", "A random 75 early fragments were searched again, about three times as hard and from another seed. In rev-vdW-DF2 that found a state over 0.1 eV lower (3% of a mean formation energy) in 6 of them, by at most 0.8 eV. The larger ones among them had had about 50 to 65 starts on PET-MAD, where later ones have 112."], "formation_energy_eV": {"reaction": "4 CH4(g) → CH3CH2CHC* + 5 H2(g)", "rev-vdW-DF2": 3.19, "r²SCAN+rVV10": 3.57, "optB88-vdW": 3.17, "RPBE": 4.34, "range": "1.17 eV, 33% of their mean size (0.40 eV without RPBE)", "signs": "agree"}, "in_rev-vdW-DF2": {"bonded": "C to 2 Si and 2 Ti; C to 1 Si", "bonds_to_the_slab_Å": {"C1–Si(s)": [1.84, 1.97], "C1–Ti(s)": [2.27, 2.31], "C2–Si(s)": [1.93]}, "own_bonds_Å": {"C1–C2": 1.51, "C2–C4": 1.51, "C4–C7": 1.53}, "bader_charge_e": -2.09, "bader_charges_e": {"C1": -1.69, "C2": -0.47, "C4": 0.06, "C7": 0.03}, "work_function_eV": {"clean": 4.95, "with_it": 4.66}, "d_band_centre_of_the_bonded_atoms_when_clean_eV": 1.01, "largest_move_of_a_slab_atom_Å": 0.24, "poses_and_their_eV_above_it_on_the_structures_mesh": [["C to 2 Si and 2 Ti; C to 1 Si", 0.0], ["C to 1 Si and 2 Ti; C to 1 Ti", 0.08], ["C to 2 Si and 2 Ti; C to 1 Si", 0.11]], "structure_Å": "C1 0.00 0.00 0.25; C2 -0.44 -0.48 1.61; H3 -1.17 0.17 2.12; C4 0.57 -1.09 2.56; H5 1.18 -0.27 2.99; H6 1.28 -1.72 1.99; C7 -0.08 -1.91 3.68; H8 -0.63 -2.77 3.26; H9 0.67 -2.29 4.38; H10 -0.80 -1.30 4.24; Ti(s) -1.44 0.92 -1.23; Ti(s) 1.16 -1.34 -1.23; Si(s) 1.19 1.32 -0.22; Si(s) -1.26 -1.51 0.20"}, "run_times": ["a search for a fragment's poses with the learned potential PET-MAD (100 atoms): 545 s on 16 vCPUs (Intel Xeon).", "relaxations with a learned potential, and not DFT (100 atoms): 26 s on one shared H100.", "rev-vdW-DF2 relaxation of a slab, 6 runs (90 to 100 atoms): 52 to 325 s each on 16 vCPUs (AMD EPYC, Intel Xeon).", "rev-vdW-DF2 single point on a slab, with a search for lower electronic states, 4 runs (90 to 100 atoms): 22 to 345 s each on 16 vCPUs (AMD EPYC).", "r²SCAN+rVV10 single point on a slab, with a search for lower electronic states, 2 runs (90 to 100 atoms): 124 to 230 s each on 16 vCPUs (AMD EPYC, Intel Xeon).", "optB88-vdW single point on a slab, with a search for lower electronic states, 2 runs (90 to 100 atoms): 54 to 68 s each on 16 vCPUs (AMD EPYC, Intel Xeon).", "RPBE single point on a slab, with a search for lower electronic states, 2 runs (90 to 100 atoms): 38 to 64 s each on 16 vCPUs (AMD EPYC, Intel Xeon).", "rev-vdW-DF2 force constants of an adsorbate by finite differences in the DFT code, 2 runs (100 atoms): 797 to 2,717 s each on 16 vCPUs (Intel Xeon)."]}